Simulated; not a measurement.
{"formula": "Tl3NdPm2Te6", "space_group": "C2/m", "property": "effective masses", "method": {"name": "r²SCAN+rVV10 without spin–orbit coupling or phonons, as the bare bands' conductivity masses, averaged over each edge's carriers at 300 K", "program": "Our DFT code and BoltzTraP2 26.3.1", "known_error": "We have no test with 4f electrons in the core, and in our tests against HSE06 with spin–orbit coupling, r²SCAN's mean masses were 8% off for the electrons of 12 semiconductors and 13% off for the holes of nine, which were mostly too light."}, "notes": ["A carrier's mass is the harmonic mean over directions.", "The distance to the next band is the least at one k-point, among the states within 0.1 eV of the edge.", "Spin–orbit coupling on its heavy atoms can change the masses markedly.", "Real 4f levels, which are left out, can lie within the gap, and then take the place of a band edge.", "Coordinates of k are in the reciprocal axes of the conventional cell.", "The remaining notes are on the crystal's structure and ground state.", "Nd and Pm are calculated as trivalent, with their 4f electrons held in the core, so those moments and levels are left out. Their PAW files are pslibrary's, regenerated with an added f projector that was set by agreement with VASP.", "Without spin–orbit coupling, a narrow gap in r²SCAN+rVV10 of a compound of Sb, Te, Hg or Tl can be too wide as well as too narrow.", "With spin–orbit coupling a gap in r²SCAN+rVV10 is usually too narrow, so it needn't be nearer the real one than the gap without.", "The ground state's values with spin–orbit coupling are our DFT code's without it, plus the changes that VASP finds in r²SCAN, since our DFT code can't add it with our PAW files that hold 4f electrons in the core."], "caution": "The crystal's structure or ground state is in some doubt; see the notes after the results.", "values": {"electron_mass_mₑ": 0.57, "electron_masses_by_direction_mₑ": {"along a": 0.4, "along b": 0.4, "normal to the ab plane": 3.6}, "electron_density_of_states_mass_mₑ": 2.1, "effective_density_of_conduction_states_at_300_K_per_cm3": 7.9e+19, "conduction_bottom_at": "zone-boundary point k = (0.5, 0.5, −0.5)", "distance_to_the_next_conduction_band_eV": 0.25, "hole_mass_mₑ": 0.22, "hole_masses_by_direction_mₑ": {"normal to the ab plane": 0.19, "along b": 0.25, "along a": 0.25}, "hole_density_of_states_mass_mₑ": 0.21, "effective_density_of_valence_states_at_300_K_per_cm3": 2.5e+18, "valence_top_at": "zone-boundary point k = (0, 0, 0.5)", "distance_to_the_next_valence_band_eV": 0.9}, "structure": {"cell": {"a": 7.811, "b": 13.53, "c": 8.488, "beta": 107.86}, "sites": [["Tl", "2a", 0, 0, 0], ["Tl", "4g", 0, 0.3339, 0], ["Nd", "2d", 0, 0.5, 0.5], ["Pm", "4h", 0, 0.1667, 0.5], ["Te", "4i", 0.239, 0, 0.7221], ["Te", "8j", 0.2417, 0.3325, 0.7226]], "relaxed_in": "r²SCAN+rVV10", "starting_structure": "a calculated one from the Alexandria database"}, "ground_state": {"method": "r²SCAN+rVV10", "program": "our DFT code", "energy_above_hull_meV_per_atom": 0, "magnetic_order_without_4f_moments": "none"}, "notes_on_the_results": {"notes": ["The remaining notes are on the crystal's structure and ground state.", "The ground state's band edges weren't searched for again with spin–orbit coupling, so its gap with that may be too wide."]}, "run_times": {"this_property": ["Our DFT code, r²SCAN+rVV10 single point with band energies, 6 runs (12 atoms, 4×4×4 k-mesh): from 10 s (bands at 197 k-points) to 55 s (bands at 320 k-points) on 16 vCPUs, summing to 3.0 min.", "BoltzTraP2, band interpolation and Boltzmann transport (12 atoms, 4 bands, 733 irreducible k-points): 29 s on 4 vCPUs (AMD EPYC).", "Together these used 50 vCPU-minutes."]}}